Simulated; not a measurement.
{"series": "The ions of MoClₙBr3, in the gas", "what_changes": "the number of Cl ligands, n", "about": "These values are gathered from the members' own records, and the series may have further members that aren't given here. A pair of members is compared in the methods that have both. The methods disagree on it if two put it in opposite orders, each by more than any stated margin, and it's otherwise too close to tell if one is within that margin. Signs are counted likewise. A percentage is null where the mean size is within the margin. Agreement between methods doesn't show that they're right.", "quantities": [{"quantity": "the vertical ionisation energy, in eV", "methods_and_checks": ["Single points in PySCF, in a triple-zeta basis with diffuse functions (quadruple zeta for CCSD(T)), on ωB97X-D3(BJ) structures, with a shared spin–orbit shift and, unless the value is vertical, zero-point energy. A member may never have been made. The check that follows covers only the members that are marked as within it. On 24 measured vertical ionisation energies of transition metals' compounds (d⁰ and d¹⁰ halides and oxides, metallocenes and two carbonyls), ωB97M-V is off by a mean of 0.22 eV (2.3%), which passes the limit of 5% that was set beforehand, as do its trends."], "members": [{"member": "MoBr3", "ωB97M-V": 9.0, "PBE0-D3(BJ)": 8.78, "r²SCAN-D4": 8.51, "B2GP-PLYP-D3(BJ)": 8.56, "CCSD(T)": 8.72}, {"member": "MoClBr3", "ωB97M-V": 8.83, "PBE0-D3(BJ)": 8.59, "r²SCAN-D4": 8.33, "B2GP-PLYP-D3(BJ)": 8.23, "CCSD(T)": 8.49}, {"member": "MoCl2Br3", "note": "ωB97M-V is 0.42 eV from CCSD(T) for this value, so the main value is unsure. CCSD(T) is unsure, since its triples move it by 0.60 eV for this value.", "ωB97M-V": 9.33, "PBE0-D3(BJ)": 8.97, "r²SCAN-D4": 8.62, "B2GP-PLYP-D3(BJ)": 8.55, "CCSD(T)": 8.91}], "agreement": {"margin": 0.05, "all methods": {"on_each_member's_sign": {"agree": 3, "disagree": 0}, "on_each_pair's_order": {"agree": 2, "disagree": 0, "too_close_to_tell": 1}}, "PBE0-D3(BJ) against ωB97M-V": {"on_each_member's_sign": {"agree": 3, "disagree": 0}, "on_each_pair's_order": {"agree": 3, "disagree": 0}, "mean_difference": -0.273, "mean_absolute_difference_as_percent_of_the_mean_size": 3.0, "mean_absolute_difference_in_changes_between_members_as_percent_of_their_mean_size": 28.0}, "r²SCAN-D4 against ωB97M-V": {"on_each_member's_sign": {"agree": 3, "disagree": 0}, "on_each_pair's_order": {"agree": 3, "disagree": 0}, "mean_difference": -0.567, "mean_absolute_difference_as_percent_of_the_mean_size": 6.3, "mean_absolute_difference_in_changes_between_members_as_percent_of_their_mean_size": 44.0}, "B2GP-PLYP-D3(BJ) against ωB97M-V": {"on_each_member's_sign": {"agree": 3, "disagree": 0}, "on_each_pair's_order": {"agree": 2, "disagree": 0, "too_close_to_tell": 1}, "mean_difference": -0.607, "mean_absolute_difference_as_percent_of_the_mean_size": 6.7, "mean_absolute_difference_in_changes_between_members_as_percent_of_their_mean_size": 68.0}, "CCSD(T) against ωB97M-V": {"on_each_member's_sign": {"agree": 3, "disagree": 0}, "on_each_pair's_order": {"agree": 3, "disagree": 0}, "mean_difference": -0.347, "mean_absolute_difference_as_percent_of_the_mean_size": 3.8, "mean_absolute_difference_in_changes_between_members_as_percent_of_their_mean_size": 28.0}}}, {"quantity": "the adiabatic ionisation energy, in eV", "methods_and_checks": ["Single points in PySCF, in a triple-zeta basis with diffuse functions (quadruple zeta for CCSD(T)), on ωB97X-D3(BJ) structures, with a shared spin–orbit shift and, unless the value is vertical, zero-point energy. A member may never have been made. Each ion has the lowest form that any start reached. Other isomers weren't searched for, and may lie lower. The check that follows covers only the members that are marked as within it. On 23 measured adiabatic ionisation energies of transition metals' compounds (small oxides, carbonyls, Cp compounds and three monofluorides), ωB97M-V is off by a mean of 0.22 eV (2.9%), which passes the limit of 5% that was set beforehand, as do its trends."], "members": [{"member": "MoBr3", "ωB97M-V": 8.84, "PBE0-D3(BJ)": 8.64, "r²SCAN-D4": 8.44, "B2GP-PLYP-D3(BJ)": 8.45, "CCSD(T)": 8.64}, {"member": "MoClBr3", "ωB97M-V": 8.7, "PBE0-D3(BJ)": 8.49, "r²SCAN-D4": 8.31, "B2GP-PLYP-D3(BJ)": 8.21, "CCSD(T)": 8.47}, {"member": "MoCl2Br3", "note": "The triplet of MoCl2Br3⁺ lies too close to its singlet to be sure of its spin.", "ωB97M-V": 9.23, "PBE0-D3(BJ)": 8.89, "r²SCAN-D4": 8.61, "B2GP-PLYP-D3(BJ)": 8.54, "CCSD(T)": 8.89}], "agreement": {"margin": 0.05, "all methods": {"on_each_member's_sign": {"agree": 3, "disagree": 0}, "on_each_pair's_order": {"agree": 3, "disagree": 0}}, "PBE0-D3(BJ) against ωB97M-V": {"on_each_member's_sign": {"agree": 3, "disagree": 0}, "on_each_pair's_order": {"agree": 3, "disagree": 0}, "mean_difference": -0.25, "mean_absolute_difference_as_percent_of_the_mean_size": 2.8, "mean_absolute_difference_in_changes_between_members_as_percent_of_their_mean_size": 26.4}, "r²SCAN-D4 against ωB97M-V": {"on_each_member's_sign": {"agree": 3, "disagree": 0}, "on_each_pair's_order": {"agree": 3, "disagree": 0}, "mean_difference": -0.47, "mean_absolute_difference_as_percent_of_the_mean_size": 5.3, "mean_absolute_difference_in_changes_between_members_as_percent_of_their_mean_size": 43.4}, "B2GP-PLYP-D3(BJ) against ωB97M-V": {"on_each_member's_sign": {"agree": 3, "disagree": 0}, "on_each_pair's_order": {"agree": 3, "disagree": 0}, "mean_difference": -0.523, "mean_absolute_difference_as_percent_of_the_mean_size": 5.9, "mean_absolute_difference_in_changes_between_members_as_percent_of_their_mean_size": 56.6}, "CCSD(T) against ωB97M-V": {"on_each_member's_sign": {"agree": 3, "disagree": 0}, "on_each_pair's_order": {"agree": 3, "disagree": 0}, "mean_difference": -0.257, "mean_absolute_difference_as_percent_of_the_mean_size": 2.9, "mean_absolute_difference_in_changes_between_members_as_percent_of_their_mean_size": 26.4}}}, {"quantity": "the adiabatic electron affinity, in eV", "methods_and_checks": ["Single points in PySCF, in a triple-zeta basis with diffuse functions (quadruple zeta for CCSD(T)), on ωB97X-D3(BJ) structures, with a shared spin–orbit shift and, unless the value is vertical, zero-point energy. A member may never have been made. Each ion has the lowest form that any start reached. Other isomers weren't searched for, and may lie lower. The check that follows covers only the members that are marked as within it. On 36 measured adiabatic electron affinities of transition metals' compounds (mostly oxides and carbonyls, with only two halides), ωB97M-V is off by a mean of 0.20 eV (9.8%), which passes the limit of 12% that was set beforehand, as do its trends."], "members": [{"member": "MoBr3", "ωB97M-V": 2.79, "PBE0-D3(BJ)": 2.63, "r²SCAN-D4": 2.53, "B2GP-PLYP-D3(BJ)": 2.58, "CCSD(T)": 2.74}, {"member": "MoClBr3", "ωB97M-V": 3.03, "PBE0-D3(BJ)": 2.78, "r²SCAN-D4": 2.61, "B2GP-PLYP-D3(BJ)": 2.67, "CCSD(T)": 2.9}, {"member": "MoCl2Br3", "ωB97M-V": 4.46, "PBE0-D3(BJ)": 4.15, "r²SCAN-D4": 3.97, "B2GP-PLYP-D3(BJ)": 3.95, "CCSD(T)": 4.23}], "agreement": {"margin": 0.05, "all methods": {"on_each_member's_sign": {"agree": 3, "disagree": 0}, "on_each_pair's_order": {"agree": 3, "disagree": 0}}, "PBE0-D3(BJ) against ωB97M-V": {"on_each_member's_sign": {"agree": 3, "disagree": 0}, "on_each_pair's_order": {"agree": 3, "disagree": 0}, "mean_difference": -0.24, "mean_absolute_difference_as_percent_of_the_mean_size": 7.0, "mean_absolute_difference_in_changes_between_members_as_percent_of_their_mean_size": 9.0}, "r²SCAN-D4 against ωB97M-V": {"on_each_member's_sign": {"agree": 3, "disagree": 0}, "on_each_pair's_order": {"agree": 3, "disagree": 0}, "mean_difference": -0.39, "mean_absolute_difference_as_percent_of_the_mean_size": 11.4, "mean_absolute_difference_in_changes_between_members_as_percent_of_their_mean_size": 13.8}, "B2GP-PLYP-D3(BJ) against ωB97M-V": {"on_each_member's_sign": {"agree": 3, "disagree": 0}, "on_each_pair's_order": {"agree": 3, "disagree": 0}, "mean_difference": -0.36, "mean_absolute_difference_as_percent_of_the_mean_size": 10.5, "mean_absolute_difference_in_changes_between_members_as_percent_of_their_mean_size": 18.0}, "CCSD(T) against ωB97M-V": {"on_each_member's_sign": {"agree": 3, "disagree": 0}, "on_each_pair's_order": {"agree": 3, "disagree": 0}, "mean_difference": -0.137, "mean_absolute_difference_as_percent_of_the_mean_size": 4.0, "mean_absolute_difference_in_changes_between_members_as_percent_of_their_mean_size": 10.8}}}, {"quantity": "the peak of the total cross section for ionisation by electrons, in Å²", "methods_and_checks": ["The binary-encounter-Bethe (BEB) model, on PySCF's Hartree–Fock orbitals with its threshold moved to DFT's ionisation energy, or on G₀W₀'s levels from ωB97X-D3(BJ). Both have core potentials beyond Ne. On 1 measured peak cross section of a transition metal's compound, BEB on Hartree–Fock's levels is off by 0.30 Å² (2.0%), but that is too few to judge."], "members": [{"member": "MoBr3", "BEB on Hartree–Fock's levels": 15.8, "BEB on G₀W₀'s levels": 18.0}, {"member": "MoClBr3", "BEB on Hartree–Fock's levels": 18.2, "BEB on G₀W₀'s levels": 21.0}, {"member": "MoCl2Br3", "BEB on Hartree–Fock's levels": 21.0, "BEB on G₀W₀'s levels": 24.8}], "agreement": {"BEB on G₀W₀'s levels against BEB on Hartree–Fock's levels": {"on_each_member's_sign": {"agree": 3, "disagree": 0}, "on_each_pair's_order": {"agree": 3, "disagree": 0}, "mean_difference": 2.93, "mean_absolute_difference_as_percent_of_the_mean_size": 16.0, "mean_absolute_difference_in_changes_between_members_as_percent_of_their_mean_size": 30.8}}}, {"quantity": "the mean static electronic polarisability, in Å³", "methods_and_checks": ["ωB97M-V without its VV10 term, in PySCF, with all electrons in x2c-TZVPPall and diffuse functions. The polarisability is the electronic part alone, from the dipole in small static fields. The check that follows covers only the members that are marked as within it. On 16 measured polarisabilities (of hydrides, halides, three metallocenes and OsO4), ωB97M-V is off by a mean of 0.31 Å³ (3.6%), which passes the limit of 6% that was set beforehand, as do its trends."], "members": [{"member": "MoBr3", "ωB97M-V": 16.1}, {"member": "MoClBr3", "ωB97M-V": 19.0}, {"member": "MoCl2Br3", "ωB97M-V": 21.6}]}]}